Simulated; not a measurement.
{"material": "amorphous SiO₂/largely crystalline HfO₂ with an oxide layer of 75% Sc and 25% Gd", "family": "dipole layers between amorphous silica and largely crystalline hafnia", "design": {"dopant": "Sc", "codopant": "Gd", "share": 25}, "added_cations_1e14_per_cm2": {"Gd": 1.81, "Sc": 5.44}, "method": "Learned potentials made this structure. NEP89 quenched the two films, and PET-MAD relaxed them, and then, with every mass set to 25 u, melted the middle of the stack at 5000 K, held it at 3200 K for 4.5 ps, cooled it to 1400 K in 9 ps and then to 100 K, and relaxed it. r²SCAN in VASP at 420 eV (PAW, Γ point, dipole correction) then relaxed it for up to 12 steps, towards 0.12 eV/Å. Atoms tagged 0 stayed where the potentials put them, and those tagged 2 moved as one body. A threshold shift is the vacuum step of a blank, which is the same stack with a layer of HfO₂, less this stack's. The learned potential is poor for open 4f shells, so it melted Y in place of Gd, and only the DFT relaxation tells the two apart. There Gd is trivalent, with its 4f electrons held in the core, so their levels are left out of the gap. Our DFT code has no PAW file of Eu, Gd or Yb with 4f in the core, so VASP calculated these cells. The undoped ones are our DFT code's.", "check_against_measurements": "This method missed its check: for six elements, differences between mean shifts were 0.32 V off, where 0.25 was allowed and predicting no change gives 0.44. That supports a large change's direction, and not its size. The other quantities are unchecked. Measured with Gd alone, in other stacks: about −0.35 V from a cap of unknown dose, though +0.11 V without the gate's silicon overlayer (Caraveo-Frescas et al., Applied Physics Letters, 2012). Measured with Sc alone, in other stacks: −0.05 V for a whole film of its oxide, with fixed charge taken out (Adachi et al., ECS Transactions 11(4), 157, 2007).", "limits": "There is no silicon channel, gate metal or fixed charge, and the layer was put at the interface by hand. The potentials have no explicit long-range electrostatics. PET-MAD's energies favour large dipoles more than r²SCAN's do, so it probably exaggerates differences between layers. The slab's free faces can set its gap. The melt's height is fixed by an assumed volume for each oxide, which the added thickness mostly repeats.", "note": "This is one small glass. Its step scatters from glass to glass by 0.6 to 1.2 V, depending on the layer, so only the mean of many is a prediction. A state's shares are of its weight inside VASP's PAW spheres, and another division would give other shares.", "zero_of_the_shifts": "The blank only adds HfO₂ to HfO₂, which should shift nothing, yet its vacuum step lies 0.26 ± 0.05 V from that of the stack with no layer, for an unknown cause. So the zero of these shifts is unsure by about that much, and those from the blank were mostly more negative than the measured ones.", "threshold_shift_of_all_cells_V": {"mean": -0.302, "standard_error": 0.073, "cells": 128, "mean_from_the_stack_with_no_layer": -0.037}, "r2SCAN": {"vacuum_step_hafnia_less_silica_eV": -1.365, "slab_gap_eV": 3.307, "highest_filled_state_shares": {"O": 0.97, "Si": 0.01, "Hf": 0.0, "Sc": 0.01, "Gd": 0.01}, "lowest_empty_state_shares": {"O": 0.06, "Si": 0.01, "Hf": 0.04, "Sc": 0.89, "Gd": 0.0}, "threshold_shift_V": 0.397, "largest_force_left_eV_per_angstrom": 0.174, "dopants": {"Gd": {"effective_coordination_number": 6.06, "oxygen_bond_angstrom": 2.335, "share_of_its_oxygens_on_Si": 0.31, "share_of_its_oxygens_on_Hf": 0.69}, "Sc": {"effective_coordination_number": 4.37, "oxygen_bond_angstrom": 2.064, "share_of_its_oxygens_on_Si": 0.32, "share_of_its_oxygens_on_Hf": 0.72}}, "Si_O_Si_bridges": 41, "oxygens_on_one_Si": 14, "O_O_bonds": 0}, "structure_from_the_learned_potentials": {"cell_angstrom": [10.5, 10.5, 29.0], "elements": "O O O Si O O Si O O Si Si Si O O Si Si O Si O Si O Si Si Si O O Si O Si O O O Si Si O O Si O O Si O O Si O O O O O O O O O O Si O Si Si O O Si O O O O O O O O Si O O O O Hf Hf O O O O O O O O Hf Hf O O Hf O O O Hf O O O O Hf Hf O O O O Hf O Hf O O O Hf O Hf Hf O O O O O Hf Hf Hf O O O Hf Hf O O Hf O Hf O O O Hf O Hf O O O O Hf O Hf O O O O Sc Sc O O O Sc O O Sc O Sc Gd Gd O O O Sc", "tags": "01101111001111000100001000001101110101111011110100001100111001111000101021211221222121121211111111222211122221221211122112212211122222112112221111111111111111111111", "positions_angstrom": [[9.99, 1.163, 5.407], [5.375, 1.301, 12.617], [7.087, 6.669, 12.154], [6.334, 0.602, 7.197], [0.042, 8.521, 9.328], [10.036, 4.857, 11.969], [9.914, 4.242, 10.508], [2.99, 0.296, 12.465], [8.33, 4.993, 7.9], [7.31, 4.896, 9.164], [10.452, 1.491, 9.243], [4.327, 8.888, 9.86], [7.699, 8.695, 10.287], [0.005, 2.708, 10.338], [10.016, 8.405, 7.788], [2.273, 7.023, 7.017], [2.165, 5.665, 6.119], [6.73, 7.478, 10.765], [5.89, 4.426, 8.484], [10.462, 2.546, 6.197], [2.137, 4.033, 8.189], [7.879, 7.685, 5.974], [3.111, 3.704, 11.912], [8.198, 4.75, 6.283], [9.816, 9.944, 7.287], [5.176, 10.099, 6.645], [4.969, 8.501, 6.867], [7.59, 0.715, 6.179], [8.581, 1.889, 14.61], [6.902, 6.345, 9.67], [8.616, 7.689, 7.412], [7.676, 0.718, 13.954], [7.48, 7.717, 16.054], [1.187, 9.42, 10.104], [2.608, 6.528, 8.542], [8.278, 4.121, 10.208], [9.007, 10.452, 5.962], [1.795, 3.299, 12.814], [2.733, 4.842, 10.747], [7.791, 10.302, 9.958], [3.64, 2.417, 11.041], [3.49, 7.952, 6.423], [8.151, 6.702, 13.378], [0.778, 9.409, 11.665], [9.174, 0.577, 9.654], [4.271, 4.122, 13.007], [8.546, 9.016, 5.21], [1.21, 6.324, 14.162], [6.987, 0.029, 8.562], [0.841, 7.789, 7.067], [8.214, 6.169, 5.44], [1.482, 3.083, 5.836], [2.698, 8.799, 9.891], [6.619, 0.291, 12.813], [6.249, 7.796, 6.129], [5.566, 3.624, 7.085], [1.984, 5.185, 9.322], [5.161, 7.949, 10.934], [1.196, 0.46, 9.511], [2.477, 4.132, 6.604], [10.492, 2.224, 7.779], [9.261, 1.316, 16.026], [7.346, 0.406, 11.377], [4.617, 10.447, 10.341], [7.981, 6.54, 17.034], [5.664, 2.043, 7.397], [4.088, 3.887, 6.456], [4.992, 8.235, 8.456], [4.132, 0.959, 11.585], [6.736, 4.058, 6.036], [0.358, 5.228, 9.575], [9.41, 3.754, 5.853], [3.54, 0.45, 21.776], [7.042, 0.599, 19.576], [2.128, 5.706, 22.261], [1.678, 1.398, 15.328], [9.812, 6.031, 19.485], [8.748, 2.208, 23.74], [8.75, 9.204, 23.741], [2.137, 1.779, 20.018], [1.012, 0.457, 21.975], [6.264, 3.958, 21.976], [0.69, 9.207, 23.787], [5.075, 8.983, 18.056], [10.044, 0.456, 23.368], [6.066, 7.469, 18.975], [3.629, 10.402, 17.298], [2.128, 9.206, 22.261], [7.341, 5.409, 20.006], [8.749, 5.708, 23.743], [9.511, 8.512, 18.5], [9.196, 4.153, 19.706], [7.513, 2.506, 20.16], [7.542, 3.111, 14.956], [2.234, 5.853, 20.126], [0.826, 9.643, 14.387], [5.048, 8.054, 14.407], [6.188, 4.042, 18.57], [8.792, 7.451, 21.783], [3.498, 9.204, 23.734], [8.792, 0.452, 21.784], [0.69, 2.207, 23.788], [1.969, 9.971, 16.027], [7.079, 10.256, 17.75], [2.268, 4.315, 18.762], [6.264, 0.459, 21.975], [3.539, 3.954, 21.778], [1.011, 3.956, 21.973], [4.792, 7.456, 23.362], [1.452, 9.312, 20.071], [7.38, 9.207, 22.268], [2.126, 2.207, 22.26], [0.759, 0.355, 17.675], [5.938, 2.207, 23.789], [5.055, 10.337, 19.505], [8.54, 8.865, 15.856], [9.806, 2.347, 13.653], [4.791, 0.455, 23.361], [10.044, 3.956, 23.367], [8.322, 4.597, 16.1], [0.374, 3.401, 18.846], [1.013, 7.456, 21.974], [6.265, 7.458, 21.977], [0.543, 0.489, 19.754], [4.792, 3.956, 23.362], [5.938, 5.706, 23.79], [8.226, 3.852, 17.981], [9.067, 10.16, 17.286], [9.131, 0.713, 19.09], [7.378, 2.208, 22.267], [3.497, 2.204, 23.731], [3.499, 5.708, 23.732], [0.692, 5.705, 23.787], [10.044, 7.456, 23.366], [5.486, 2.186, 18.626], [8.133, 7.381, 19.465], [3.541, 7.452, 21.776], [4.39, 4.81, 19.026], [7.534, 9.21, 20.237], [8.789, 3.955, 21.784], [7.379, 5.707, 22.269], [5.938, 9.209, 23.789], [3.709, 1.295, 18.728], [1.31, 8.198, 16.749], [5.927, 8.323, 16.248], [2.766, 2.713, 17.595], [10.226, 3.983, 15.872], [2.312, 6.743, 15.725], [0.667, 2.365, 16.7], [9.19, 7.848, 13.121], [7.018, 7.051, 14.592], [6.078, 4.475, 16.584], [0.573, 8.105, 13.21], [8.738, 5.411, 14.167], [1.912, 5.601, 17.377], [4.305, 6.656, 19.893], [4.31, 6.188, 14.84], [5.209, 4.464, 14.656], [1.072, 7.459, 18.82], [1.109, 1.008, 13.12], [6.0, 9.354, 13.27], [3.346, 8.659, 15.114], [3.518, 7.85, 18.585], [0.203, 4.388, 13.707]]}, "structure_after_r2SCAN": {"cell_angstrom": [10.5, 10.5, 29.0], "elements": "O O O Si O O Si O O Si Si Si O O Si Si O Si O Si O Si Si Si O O Si O Si O O O Si Si O O Si O O Si O O Si O O O O O O O O O O Si O Si Si O O Si O O O O O O O O Si O O O O Hf Hf O O O O O O O O Hf Hf O O Hf O O O Hf O O O O Hf Hf O O O O Hf O Hf O O O Hf O Hf Hf O O O O O Hf Hf Hf O O O Hf Hf O O Hf O Hf O O O Hf O Hf O O O O Hf O Hf O O O O Sc Sc O O O Sc O O Sc O Sc Gd Gd O O O Sc", "tags": "01101111001111000100001000001101110101111011110100001100111001111000101021211221222121121211111111222211122221221211122112212211122222112112221111111111111111111111", "positions_angstrom": [[9.99, 1.163, 5.407], [5.361, 1.504, 12.394], [7.04, 6.744, 12.11], [6.334, 0.602, 7.197], [0.04, 8.554, 9.322], [9.986, 5.016, 11.875], [9.894, 4.27, 10.48], [2.981, 0.415, 12.446], [8.33, 4.993, 7.9], [7.31, 4.896, 9.164], [10.476, 1.524, 9.239], [4.305, 8.944, 9.826], [7.678, 8.742, 10.27], [0.017, 2.722, 10.374], [10.016, 8.405, 7.788], [2.273, 7.023, 7.017], [2.165, 5.665, 6.119], [6.698, 7.525, 10.709], [5.89, 4.426, 8.484], [10.462, 2.546, 6.197], [2.137, 4.033, 8.189], [7.879, 7.685, 5.974], [3.112, 3.861, 11.856], [8.198, 4.75, 6.283], [9.816, 9.944, 7.287], [5.176, 10.099, 6.645], [4.969, 8.501, 6.867], [7.59, 0.715, 6.179], [8.495, 2.295, 14.455], [6.905, 6.358, 9.653], [8.616, 7.689, 7.412], [7.57, 1.113, 13.86], [7.376, 8.084, 15.907], [1.191, 9.478, 10.052], [2.608, 6.528, 8.542], [8.265, 4.084, 10.185], [9.007, 10.452, 5.962], [1.805, 3.569, 12.798], [2.726, 4.975, 10.701], [7.822, 10.338, 9.934], [3.49, 2.519, 10.976], [3.49, 7.952, 6.423], [8.101, 7.015, 13.296], [0.775, 9.571, 11.597], [9.214, 0.585, 9.611], [4.33, 4.298, 12.857], [8.546, 9.016, 5.21], [1.165, 6.66, 14.026], [6.987, 0.029, 8.562], [0.841, 7.789, 7.067], [8.214, 6.169, 5.44], [1.482, 3.083, 5.836], [2.683, 8.826, 9.849], [6.611, 0.537, 12.704], [6.249, 7.796, 6.129], [5.566, 3.624, 7.085], [1.958, 5.208, 9.29], [5.138, 8.025, 10.918], [1.24, 0.512, 9.451], [2.477, 4.132, 6.604], [10.492, 2.224, 7.779], [9.145, 1.74, 15.885], [7.41, 0.535, 11.311], [4.551, 10.525, 10.264], [7.887, 6.95, 16.938], [5.664, 2.043, 7.397], [4.088, 3.887, 6.456], [4.992, 8.235, 8.456], [4.067, 1.071, 11.489], [6.736, 4.058, 6.036], [0.328, 5.214, 9.499], [9.41, 3.754, 5.853], [3.429, 0.907, 21.522], [6.937, 1.03, 19.32], [2.017, 6.164, 22.007], [1.614, 1.742, 15.147], [9.7, 6.476, 19.272], [8.638, 2.665, 23.487], [8.639, 9.661, 23.488], [2.032, 2.221, 19.795], [0.902, 0.914, 21.722], [6.153, 4.415, 21.722], [0.58, 9.665, 23.534], [4.969, 9.408, 17.812], [9.933, 0.913, 23.114], [5.967, 7.927, 18.757], [3.541, 10.815, 17.088], [2.018, 9.664, 22.007], [7.241, 5.861, 19.796], [8.638, 6.165, 23.489], [9.408, 8.96, 18.312], [9.139, 4.611, 19.498], [7.369, 2.959, 19.917], [7.484, 3.572, 14.75], [2.152, 6.271, 19.908], [0.678, 10.026, 14.273], [4.95, 8.356, 14.241], [6.132, 4.416, 18.421], [8.681, 7.908, 21.53], [3.388, 9.662, 23.48], [8.681, 0.909, 21.531], [0.579, 2.665, 23.535], [1.894, 10.328, 15.836], [6.974, 10.661, 17.514], [2.229, 4.699, 18.594], [6.154, 0.916, 21.722], [3.428, 4.411, 21.524], [0.9, 4.414, 21.719], [4.681, 7.914, 23.109], [1.378, 9.782, 19.85], [7.269, 9.665, 22.015], [2.016, 2.665, 22.007], [0.668, 0.727, 17.479], [5.827, 2.664, 23.535], [4.961, 10.742, 19.273], [8.439, 9.227, 15.68], [9.742, 2.696, 13.515], [4.68, 0.913, 23.107], [9.933, 4.413, 23.113], [8.266, 5.006, 15.96], [0.301, 3.828, 18.693], [0.903, 7.913, 21.721], [6.154, 7.915, 21.724], [0.425, 0.934, 19.528], [4.681, 4.414, 23.108], [5.828, 6.163, 23.536], [8.162, 4.276, 17.816], [8.958, 10.565, 17.068], [9.016, 1.15, 18.848], [7.268, 2.665, 22.014], [3.386, 2.662, 23.478], [3.388, 6.165, 23.479], [0.581, 6.163, 23.534], [9.933, 7.913, 23.113], [5.378, 2.58, 18.395], [8.025, 7.822, 19.235], [3.43, 7.91, 21.522], [4.33, 5.209, 18.83], [7.421, 9.661, 20.002], [8.678, 4.412, 21.531], [7.268, 6.165, 22.016], [5.828, 9.666, 23.535], [3.621, 1.682, 18.53], [1.218, 8.559, 16.53], [5.825, 8.681, 16.057], [2.679, 3.105, 17.408], [10.156, 4.341, 15.747], [2.291, 7.09, 15.585], [0.629, 2.733, 16.534], [9.022, 8.241, 12.958], [6.938, 7.303, 14.497], [6.053, 4.862, 16.441], [0.428, 8.415, 13.188], [8.84, 5.841, 14.117], [1.851, 5.957, 17.208], [4.236, 7.084, 19.66], [4.256, 6.514, 14.637], [5.275, 4.81, 14.474], [0.982, 7.881, 18.63], [1.038, 1.318, 12.913], [6.023, 9.599, 13.171], [3.283, 9.011, 14.958], [3.431, 8.249, 18.321], [0.206, 4.717, 13.636]]}, "run_times": ["melt and quench of 2 cells with the learned potential PET-MAD, 64 runs (164 atoms): 2,049 to 6,253 s each on 4 vCPUs (AMD EPYC, Intel Xeon).", "r²SCAN relaxation in VASP, 128 runs (164 atoms): 1,185 to 4,456 s each on 16 vCPUs (AMD EPYC, Intel Xeon).", "HSE06 single point in VASP, 4 runs (164 atoms): 1,251 to 1,996 s each on 16 vCPUs (AMD EPYC, Intel Xeon)."]}